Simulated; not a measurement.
{"formula": "NiCu2Zn", "space_group": "P4/mmm", "property": "Raman spectrum", "method": {"name": "harmonic modes at Γ, from force constants by perturbation theory in r²SCAN", "program": "The DFT code, with our own scripts for the modes and their symmetries", "known_error": "In our tests on 8 metals, half of 23 measured Raman lines were met within 2.1%, but three were 13 to 15% off."}, "notes": ["The k-points can move a metal's low modes far: in our tests a denser mesh raised one by half in one metal, and made a large imaginary one real in another."], "structure": {"cell": {"a": 3.543, "c": 3.665}, "sites": [["Ni", "1a", 0, 0, 0], ["Cu", "2e", 0, 0.5, 0.5], ["Zn", "1c", 0.5, 0.5, 0]], "relaxed_in": "r²SCAN", "starting_structure": "a measured one from the Crystallography Open Database"}, "values": {"lines_allowed_by_symmetry": 0, "strongest_line_cm-1": null, "strongest_line_percent_of_area": null, "strongest_line_efficiency_1e-9_per_cm_per_sr": 0, "total_efficiency_1e-9_per_cm_per_sr": 0, "lines": [], "optical_modes_by_where_symmetry_allows_them": {"infrared": "2A2u + 3Eu", "neither Raman nor infrared": "B2u"}}, "ground_state": {"method": "r²SCAN", "program": "dft", "energy_above_hull_meV_per_atom": 6, "magnetic_order": "none"}, "notes_on_the_results": {"notes": ["There is no first-order Raman line. Weaker scattering by pairs of phonons isn't calculated.", "A separate calculation of its harmonic spectrum, by frozen waves, found no imaginary mode at its own wavevectors."]}, "run_times": {"this_property": ["r²SCAN DFPT Γ-point phonons with their ground state (4 atoms, 4,356 k-points): 8.0 min on 16 vCPUs (AMD EPYC)."]}}